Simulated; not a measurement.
{"formula": "Bi2S6O21", "space_group": "P-1", "property": "band gap", "method": {"name": "HSE06, without phonons or spin–orbit coupling, but for the values that name the coupling", "program": "dft", "known_error": "In our tests on 56 compounds of Tl, Pb or Bi, HSE06 without spin–orbit coupling missed the measured gap by 0.5 eV on average, and was usually too wide."}, "notes": ["The change that spin–orbit coupling makes to the gap is from HSE06 made self-consistent with it.", "HSE06's band edges weren't searched for again with the coupling, so its gap with that may really be narrower.", "In our tests on 16 gaps under 4 eV, HSE06 with the coupling was 0.2 eV narrower than measured on average, and it can be 1 eV narrower in an ionic crystal.", "Coordinates of k are in the reciprocal axes of the conventional cell.", "The remaining notes are on the crystal's structure and ground state.", "A crystal with this formula and space group has been made, but this one began from another, predicted structure, and needn't have the same arrangement of atoms."], "caution": "The crystal's structure or ground state is in some doubt; see the notes after the results.", "structure": {"cell": {"a": 6.54, "b": 10.185, "c": 11.474, "alpha": 91.13, "beta": 97.35, "gamma": 94.39}, "sites": [["Bi", "2i", 0.0906, 0.0944, 0.2668], ["Bi", "2i", 0.3416, 0.4136, 0.7239], ["S", "2i", 0.0838, 0.8098, 0.4493], ["S", "2i", 0.1296, 0.446, 0.2349], ["S", "2i", 0.1658, 0.1698, 0.9296], ["S", "2i", 0.2218, 0.6736, 0.9089], ["S", "2i", 0.4247, 0.0672, 0.7746], ["S", "2i", 0.4673, 0.702, 0.5419], ["O", "2i", 0.0169, 0.5118, 0.6894], ["O", "2i", -0.0118, 0.0975, 0.8615], ["O", "2i", 0.0052, 0.4216, 0.1068], ["O", "2i", 0.029, 0.7978, 0.5672], ["O", "2i", 0.0706, 0.2474, 0.6423], ["O", "2i", 0.166, 0.9414, 0.4234], ["O", "2i", 0.1878, 0.7776, 0.8245], ["O", "2i", 0.1698, 0.165, 0.0545], ["O", "2i", 0.2127, 0.3225, 0.2698], ["O", "2i", 0.2107, 0.302, 0.8885], ["O", "2i", 0.2477, 0.7121, 0.0296], ["O", "2i", 0.2681, 0.7153, 0.4406], ["O", "2i", 0.2396, 0.0076, 0.7032], ["O", "2i", 0.2905, 0.5474, 0.2191], ["O", "2i", 0.3686, 0.5831, 0.8756], ["O", "2i", 0.381, 0.6272, 0.6325], ["O", "2i", 0.4115, 0.0191, 0.2044], ["O", "2i", 0.364, 0.0869, 0.9072], ["O", "2i", 0.4058, 0.3741, 0.5253], ["O", "2i", 0.4472, 0.1668, 0.4233], ["O", "2i", 0.5107, 0.803, 0.2637]], "relaxed_in": "r²SCAN+rVV10", "starting_structure": "a calculated one from the Alexandria database"}, "values": {"band_gap_eV": 6.02, "gap_type": "indirect", "valence_top_at": "zone-boundary point k = (0.5, 0, −0.5)", "conduction_bottom_at": "Γ", "least_direct_gap_eV": 6.06, "least_direct_gap_at": "Γ", "band_gap_with_spin_orbit_eV": 4.85, "least_direct_gap_with_spin_orbit_eV": 4.89}, "ground_state": {"method": "r²SCAN+rVV10", "program": "dft", "energy_above_hull_meV_per_atom": 0, "band_gap_eV": 4.98, "band_gap_with_spin_orbit_eV": 3.86, "magnetic_order": "none"}, "notes_on_the_results": {"notes": ["The remaining notes are on the crystal's structure and ground state.", "The crystal's relaxation moved far from the starting structure.", "The crystal's strongest bonds, judged by their lengths, formed layers before its relaxation, and now form a three-dimensional network.", "The ground state's band edges weren't searched for again with spin–orbit coupling, so its gap with that may be too wide."]}, "run_times": {"this_property": ["HSE06 single point with band energies (58 atoms, 8 k-points, bands at 4 k-points): 66 s on 32 vCPUs (AMD EPYC).", "HSE06 single point with band energies (58 atoms, 6 k-points, bands at 2 k-points): 52 s on 16 vCPUs (AMD EPYC).", "HSE06+SOC single point with band energies (58 atoms, 6 k-points, bands at 2 k-points): 5.4 min on 32 vCPUs (AMD EPYC).", "Together these used 3.7 vCPU-hours."]}}